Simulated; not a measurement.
{"formula": "ScNb4C4", "space_group": "I4/m", "property": "surface energy and work function", "of": {"face": "(1 1 0)", "termination": "half a plane of Sc, with NbC at 1.03 Å beneath it as cut"}, "method": {"name": "r²SCAN on a slab", "program": "dft", "known_error": "In our r²SCAN tests, work functions were 0.2 eV too low on average and up to 0.7 (37 faces of 16 crystals), and five elements' mean surface energies within 21% of measurement; compounds' are untested."}, "notes": ["The surface stress is rough: in our test on one face of a metal, it went from 0.8 to 1.9 N/m with the mesh and the thickness.", "The cut leaves half of one plane on each side, and a face that ends in a whole plane can have very different values.", "The cut breaks 26.6 Sc–Nb (3.05 to 3.30 Å), 17.7 Nb–Nb (3.10 to 3.45 Å), 8.9 Nb–C (2.22 Å) and 8.9 Sc–C (2.29 Å) bonds per nm², for the two new faces together.", "The slab is bare and stoichiometric. A learned potential (PET-OMat) chose its cut and starting positions, from which r²SCAN relaxed it. A reconstruction may have been missed, and no other thickness was tried."], "structure": {"cell": {"a": 7.18, "c": 4.446}, "sites": [["Sc", "2a", 0, 0, 0], ["Nb", "8h", 0.1808, 0.3841, 0], ["C", "8h", 0.0992, 0.6973, 0]], "relaxed_in": "r²SCAN", "starting_structure": "a calculated one from the Alexandria database", "slab": {"atoms": 54, "thickness_A": 15.2, "surface_cell": {"a": 4.45, "b": 10.15, "gamma": 90.0}}}, "values": {"surface_energy_J_per_m2": 2.45, "work_function_eV": 2.98, "tensile_surface_stress_averaged_over_directions_N_per_m": 2.1, "outer_atoms_move_out_from_slab_middle_A": {"Sc": -0.05}}, "ground_state": {"method": "r²SCAN", "program": "dft", "energy_above_hull_meV_per_atom": 0, "magnetic_order": "none"}, "notes_on_the_results": {"notes": ["Another cut of this face gives 2.36 J/m², as the mean of its two sides."]}, "run_times": {"this_property": ["The learned potential PET-OMat, first guess at the structure, which DFT may not use (9 atoms): 8 s on 4 vCPUs (Intel Xeon).", "The learned potential PET-OMat, screening and relaxations of candidate slabs, 4 runs (at most 112 atoms): from 31 s (1 face) to 2.9 min (14 faces) on 16 vCPUs, summing to 4.7 min.", "r²SCAN relaxation in a fixed cell, 4 runs (cell with vacuum): from 38 s (45 atoms, 36 k-points, 6 steps) to 2.2 min (54 atoms, 36 k-points, 7 steps) on 16 vCPUs, summing to 4.3 min.", "r²SCAN single point, 5 runs: from 14 s (9 atoms, 1,800 k-points) to 39 s (54 atoms, 78 k-points, cell with vacuum) on 16 vCPUs (AMD EPYC), summing to 2.0 min.", "r²SCAN single point, 3 runs: from 31 s (9 atoms, 13×13×13 k-mesh) to 2.3 min (27 atoms, 169 k-points, cell with vacuum) on 4 vCPUs (AMD EPYC), summing to 4.3 min.", "Together these used 3.2 vCPU-hours.", "These runs were for 4 cuts of its faces together."]}}